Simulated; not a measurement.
{"material": "amorphous SiO₂/largely crystalline HfO₂ with an oxide layer of Li, at 3.6×10¹⁴ cations/cm²", "family": "thinner and thicker dipole layers between amorphous silica and largely crystalline hafnia", "design": {"dopant": "Li", "codopant": null, "share": 50, "cations": 4}, "added_cations_1e14_per_cm2": {"Li": 3.63}, "method": "Learned potentials made this structure. NEP89 quenched the two films, and PET-MAD relaxed them, and then, with every mass set to 25 u, melted the middle of the stack at 5000 K, held it at 3200 K for 4.5 ps, cooled it to 1400 K in 9 ps and then to 100 K, and relaxed it. r²SCAN at 500 eV (PAW, Γ point, dipole correction) then relaxed it for up to 12 steps, towards 0.12 eV/Å. Atoms tagged 0 stayed where the potentials put them, and those tagged 2 moved as one body. The undoped stacks' and crystalline oxides' values were calculated beforehand in the DFT code, with the same PAW files. A threshold shift is the vacuum step of a blank, which is the same stack with a layer of HfO₂, less this stack's. The blank's layer has as many cations as this one. What HSE06 adds to the blank is taken from a blank with eight. No cell was tested for whether bonds still join the silica to the hafnia.", "check_against_measurements": "At this dose the method failed its check. With La, Al and Y, mean shifts from the blank were 0.165 V off, where predicting no shift gives 0.166, though the three came out in the measured order. From the stack with no layer, which wasn't the check's zero, they were 0.05 V off. The measured values were interpolated or scaled from other doses, and the other elements and quantities are unchecked at this one. No measured shift was compared for Li.", "limits": "There is no silicon channel, gate metal or fixed charge, and the layer was put at the interface by hand. The potentials have no explicit long-range electrostatics. PET-MAD's energies favour large dipoles more than r²SCAN's do, so it probably exaggerates differences between layers. The slab's free faces can set its gap. The melt's height is fixed by an assumed volume for each oxide, which the added thickness mostly repeats.", "note": "This is one small glass. Its step scatters from glass to glass by 0.6 to 1.2 V, depending on the layer, so only the mean of many is a prediction. A state's shares are as the DFT code divides it among the atoms, and another division would give other shares.", "zero_of_the_shifts": "The blank only adds HfO₂ to HfO₂, which should shift nothing, yet its vacuum step lies 0.21 ± 0.05 V from that of the stack with no layer, for an unknown cause. So the zero of these shifts is unsure by about that much, and those from the blank were mostly more negative than the measured ones.", "threshold_shift_of_all_cells_V": {"mean": -0.721, "standard_error": 0.085, "cells": 127, "mean_from_the_stack_with_no_layer": -0.509}, "r2SCAN": {"vacuum_step_hafnia_less_silica_eV": -0.293, "slab_gap_eV": 3.856, "highest_filled_state_shares": {"O": 0.94, "Si": 0.01, "Hf": 0.05, "Li": 0.01}, "lowest_empty_state_shares": {"O": 0.45, "Si": 0.05, "Hf": 0.48, "Li": 0.01}, "threshold_shift_V": -1.378, "largest_force_left_eV_per_angstrom": 0.101, "dopants": {"Li": {"effective_coordination_number": 3.24, "oxygen_bond_angstrom": 1.939, "share_of_its_oxygens_on_Si": 0.71, "share_of_its_oxygens_on_Hf": 0.5}}, "Si_O_Si_bridges": 42, "oxygens_on_one_Si": 12, "O_O_bonds": 0}, "structure_from_the_learned_potentials": {"cell_angstrom": [10.5, 10.5, 27.0], "elements": "O Si O O O O O O O O O O O Si Si Si O O Si Si O O O O Si Si O Si Si O Si O Si O O O O Si O Si Si O O O Si O O O O O Si O O O O O O O Si O Si O Si O O Si Si Si Si O O O Hf O O Hf Hf O O O O O O O O O O O O Hf O O O Hf O Hf O O O O O O Hf O Hf O O Hf Hf Hf O O Hf O O O Hf Hf O O O O Hf O Hf Hf O Hf O Hf O Hf O O Hf Hf O O O Hf O O O Hf Li O O Li Li Li", "tags": "011001110001000011001101111100011001001110000010100101100001111000110011111211222221112122211112112122211122112122221122112121221122211222111212111111", "positions_angstrom": [[9.02, 7.674, 6.108], [6.206, 8.612, 14.124], [3.624, 7.809, 10.849], [6.569, 7.898, 8.718], [5.704, 0.952, 7.76], [2.577, 9.517, 12.724], [5.509, 5.58, 13.19], [2.398, 1.6, 10.028], [7.184, 9.766, 6.17], [5.627, 4.313, 5.542], [6.888, 3.154, 7.426], [1.39, 2.136, 12.532], [9.786, 10.264, 6.068], [10.114, 6.482, 6.446], [3.222, 9.884, 6.388], [6.782, 3.162, 5.798], [7.299, 7.459, 14.29], [2.653, 5.99, 13.023], [4.653, 4.762, 6.808], [9.652, 3.538, 6.082], [5.844, 6.0, 10.526], [0.827, 6.197, 16.592], [3.261, 10.345, 7.94], [5.574, 2.558, 9.793], [6.426, 5.345, 11.9], [2.325, 7.819, 9.862], [1.849, 9.382, 9.751], [10.402, 5.829, 15.266], [9.175, 4.836, 8.704], [6.327, 1.685, 5.308], [5.993, 0.391, 6.236], [7.232, 9.96, 10.328], [3.871, 8.812, 12.132], [0.166, 2.249, 5.941], [3.303, 5.57, 6.383], [0.172, 5.221, 12.345], [5.41, 5.811, 7.773], [2.508, 6.942, 6.8], [4.716, 8.141, 13.448], [5.472, 2.514, 11.375], [7.85, 8.689, 9.48], [2.224, 7.022, 8.392], [3.272, 8.268, 6.308], [9.987, 6.098, 8.038], [8.67, 9.215, 6.598], [1.891, 0.118, 5.767], [8.691, 7.781, 10.447], [4.352, 3.371, 7.644], [6.429, 1.355, 11.975], [10.084, 5.055, 5.636], [0.534, 0.724, 6.47], [9.723, 4.451, 10.142], [1.067, 7.062, 6.088], [4.848, 9.916, 11.464], [8.057, 5.558, 12.072], [8.748, 9.251, 8.22], [8.274, 3.358, 5.226], [9.363, 3.619, 7.666], [5.638, 2.512, 8.233], [3.968, 2.469, 11.902], [6.403, 10.267, 11.658], [6.38, 3.726, 11.877], [9.337, 4.593, 11.71], [4.597, 10.316, 5.668], [0.81, 0.624, 8.1], [6.348, 6.304, 8.973], [2.407, 2.597, 11.382], [1.672, 5.568, 11.823], [2.168, 0.381, 8.99], [7.698, 5.417, 8.968], [6.883, 9.639, 13.061], [1.343, 6.795, 10.722], [2.139, 5.039, 17.612], [7.027, 8.729, 18.072], [3.604, 0.938, 17.599], [2.046, 0.793, 21.341], [2.014, 10.101, 17.642], [7.214, 6.018, 17.855], [3.796, 7.192, 21.772], [3.795, 9.999, 21.713], [7.294, 10.001, 21.721], [7.297, 1.942, 21.771], [3.796, 4.75, 21.718], [5.5, 1.175, 15.99], [7.72, 3.381, 17.965], [3.708, 3.611, 18.076], [9.036, 4.796, 19.765], [8.864, 5.784, 15.963], [9.045, 7.518, 19.957], [9.045, 0.796, 21.343], [5.544, 10.044, 19.76], [1.946, 9.418, 15.738], [5.375, 6.499, 15.957], [5.468, 10.075, 17.51], [0.395, 8.806, 18.19], [2.046, 6.044, 21.345], [7.538, 0.688, 17.469], [3.604, 6.231, 18.034], [9.035, 10.045, 19.759], [9.009, 8.69, 16.276], [7.294, 4.752, 21.726], [5.545, 4.796, 19.764], [5.547, 0.795, 21.345], [10.498, 0.686, 14.289], [5.277, 5.269, 17.61], [3.868, 8.984, 18.079], [3.796, 1.94, 21.771], [0.297, 3.381, 20.245], [10.266, 2.6, 13.928], [3.947, 2.462, 16.332], [2.043, 4.792, 19.763], [9.139, 3.128, 12.336], [3.798, 8.63, 20.242], [2.047, 2.266, 19.954], [5.546, 7.517, 19.96], [2.043, 10.041, 19.758], [4.098, 5.955, 14.471], [9.0, 4.828, 17.748], [0.294, 10.0, 21.711], [0.297, 7.192, 21.771], [0.339, 0.731, 17.338], [3.234, 4.63, 15.736], [0.296, 8.629, 20.241], [2.718, 1.739, 14.975], [7.296, 3.386, 20.248], [9.282, 10.084, 17.649], [7.297, 7.194, 21.774], [3.797, 3.381, 20.245], [0.299, 3.954, 18.1], [7.165, 2.267, 16.333], [0.298, 1.941, 21.77], [9.045, 6.046, 21.348], [5.548, 2.268, 19.959], [5.993, 9.09, 15.67], [7.417, 7.486, 16.392], [5.547, 6.045, 21.349], [9.046, 2.269, 19.957], [0.295, 4.75, 21.716], [0.21, 4.255, 14.926], [1.853, 0.156, 14.224], [5.679, 3.696, 16.291], [2.046, 7.515, 19.956], [2.199, 4.199, 11.044], [7.296, 8.635, 20.245], [0.394, 8.158, 15.908], [10.442, 7.047, 14.278], [8.368, 2.458, 14.796], [7.522, 2.553, 13.069], [8.919, 7.357, 13.214], [10.195, 7.177, 9.771]]}, "structure_after_r2SCAN": {"cell_angstrom": [10.5, 10.5, 27.0], "elements": "O Si O O O O O O O O O O O Si Si Si O O Si Si O O O O Si Si O Si Si O Si O Si O O O O Si O Si Si O O O Si O O O O O Si O O O O O O O Si O Si O Si O O Si Si Si Si O O O Hf O O Hf Hf O O O O O O O O O O O O Hf O O O Hf O Hf O O O O O O Hf O Hf O O Hf Hf Hf O O Hf O O O Hf Hf O O O O Hf O Hf Hf O Hf O Hf O Hf O O Hf Hf O O O Hf O O O Hf Li O O Li Li Li", "tags": "011001110001000011001101111100011001001110000010100101100001111000110011111211222221112122211112112122211122112122221122112121221122211222111212111111", "positions_angstrom": [[9.02, 7.674, 6.108], [6.282, 8.547, 13.96], [3.67, 7.771, 10.729], [6.569, 7.898, 8.718], [5.704, 0.952, 7.76], [2.611, 9.46, 12.565], [5.548, 5.541, 13.144], [2.456, 1.625, 9.97], [7.184, 9.766, 6.17], [5.627, 4.313, 5.542], [6.888, 3.154, 7.426], [1.405, 2.162, 12.409], [9.786, 10.264, 6.068], [10.114, 6.482, 6.446], [3.222, 9.884, 6.388], [6.782, 3.162, 5.798], [7.374, 7.394, 14.096], [2.706, 5.994, 12.913], [4.653, 4.762, 6.808], [9.652, 3.538, 6.082], [5.863, 5.998, 10.523], [1.021, 6.193, 16.359], [3.261, 10.345, 7.94], [5.586, 2.547, 9.787], [6.484, 5.329, 11.875], [2.315, 7.827, 9.84], [1.836, 9.389, 9.738], [10.529, 5.818, 15.09], [9.175, 4.836, 8.704], [6.327, 1.685, 5.308], [5.993, 0.391, 6.236], [7.241, 10.049, 10.224], [3.922, 8.777, 12.004], [0.166, 2.249, 5.941], [3.303, 5.57, 6.383], [0.228, 5.141, 12.29], [5.41, 5.811, 7.773], [2.508, 6.942, 6.8], [4.786, 8.11, 13.288], [5.485, 2.53, 11.366], [7.834, 8.717, 9.47], [2.224, 7.022, 8.392], [3.272, 8.268, 6.308], [9.987, 6.098, 8.038], [8.67, 9.215, 6.598], [1.891, 0.118, 5.767], [8.649, 7.834, 10.482], [4.352, 3.371, 7.644], [6.393, 1.346, 11.983], [10.084, 5.055, 5.636], [0.534, 0.724, 6.47], [9.763, 4.435, 10.107], [1.067, 7.062, 6.088], [4.869, 9.903, 11.327], [8.115, 5.528, 12.012], [8.748, 9.251, 8.22], [8.274, 3.358, 5.226], [9.363, 3.619, 7.666], [5.638, 2.512, 8.233], [3.979, 2.534, 11.875], [6.409, 10.283, 11.564], [6.445, 3.71, 11.832], [9.379, 4.542, 11.672], [4.597, 10.316, 5.668], [0.81, 0.624, 8.1], [6.348, 6.304, 8.973], [2.439, 2.644, 11.296], [1.698, 5.566, 11.752], [2.168, 0.381, 8.99], [7.698, 5.417, 8.968], [6.939, 9.585, 12.903], [1.324, 6.827, 10.71], [2.243, 4.975, 17.416], [7.135, 8.65, 17.869], [3.697, 0.874, 17.417], [2.156, 0.711, 21.127], [2.114, 10.034, 17.446], [7.331, 5.942, 17.662], [3.905, 7.11, 21.559], [3.905, 9.917, 21.5], [7.404, 9.919, 21.508], [7.407, 1.86, 21.558], [3.906, 4.668, 21.505], [5.577, 1.097, 15.792], [7.795, 3.308, 17.784], [3.808, 3.538, 17.873], [9.146, 4.714, 19.551], [9.01, 5.807, 15.814], [9.155, 7.435, 19.744], [9.155, 0.713, 21.13], [5.654, 9.962, 19.546], [2.045, 9.352, 15.537], [5.47, 6.462, 15.81], [5.555, 10.001, 17.321], [0.492, 8.748, 17.967], [2.156, 5.962, 21.132], [7.621, 0.615, 17.306], [3.72, 6.147, 17.837], [9.145, 9.963, 19.546], [9.096, 8.673, 16.049], [7.404, 4.67, 21.513], [5.655, 4.714, 19.551], [5.657, 0.712, 21.131], [10.537, 0.63, 14.136], [5.395, 5.189, 17.436], [3.97, 8.908, 17.864], [3.906, 1.858, 21.558], [0.407, 3.298, 20.032], [10.334, 2.553, 13.819], [4.03, 2.387, 16.142], [2.153, 4.71, 19.549], [9.167, 3.064, 12.241], [3.908, 8.548, 20.029], [2.157, 2.183, 19.74], [5.656, 7.435, 19.746], [2.153, 9.958, 19.544], [4.132, 5.949, 14.391], [9.092, 4.739, 17.546], [0.404, 9.917, 21.497], [0.407, 7.11, 21.558], [0.452, 0.689, 17.149], [3.318, 4.537, 15.544], [0.406, 8.547, 20.028], [2.775, 1.667, 14.797], [7.406, 3.303, 20.035], [9.392, 10.035, 17.442], [7.407, 7.111, 21.56], [3.907, 3.299, 20.031], [0.401, 3.901, 17.885], [7.227, 2.183, 16.179], [0.408, 1.858, 21.557], [9.154, 5.964, 21.135], [5.658, 2.185, 19.746], [6.077, 9.031, 15.492], [7.531, 7.426, 16.216], [5.657, 5.963, 21.136], [9.156, 2.187, 19.744], [0.405, 4.668, 21.503], [0.277, 4.219, 14.807], [1.888, 0.103, 14.057], [5.765, 3.626, 16.1], [2.156, 7.432, 19.742], [2.24, 4.233, 10.919], [7.405, 8.552, 20.032], [0.481, 8.149, 15.684], [10.544, 7.022, 14.078], [8.449, 2.425, 14.686], [7.581, 2.508, 12.995], [9.007, 7.395, 13.048], [10.157, 7.219, 9.813]]}, "run_times": ["melt and quench of 2 cells with the learned potential PET-MAD, 64 runs (150 atoms): 2,123 to 4,184 s each on 4 vCPUs (AMD EPYC, Intel Xeon).", "r²SCAN relaxation, 127 runs (150 atoms): 63 to 584 s each on 16 vCPUs (AMD EPYC, Intel Xeon).", "HSE06 single point, 4 runs (150 atoms): 293 to 664 s each on 16 vCPUs (AMD EPYC)."]}